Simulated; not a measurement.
{"step": "CH3CH2I* → CH3CHI* + H*", "covered_by": "hfac*, 3 in the cell, or 1.9 a nm²", "abbreviations": {"hfac": "hexafluoroacetylacetonate, C5HO2F6"}, "face": "Ir(111)", "about": "Part of a network of reactions for the thermal atomic layer deposition of Ir on itself. The slab was cut from the crystal at rev-vdW-DF2's lattice (a = 3.859 Å), and is 11.1 Å thick, with its lowest 67% of atoms held. In rev-vdW-DF2's tests of this slab with Cl, CO and an adatom, a finer k-mesh than the energies' moved an energy of adsorption by up to 0.02 eV (1.0%), a wider cell (where the site was the same) by 0.05 eV (2.3%), and more held layers by 0.06 eV (2.9%), where the percentages are of those energies' mean size.", "method": "Plane-wave PAW DFT in our DFT code. rev-vdW-DF2 made the structures and vibrations, from starts that learned potentials proposed, and r²SCAN+rVV10, optB88-vdW and RPBE are single points on those structures. optB88-vdW is close kin to rev-vdW-DF2, so their agreement shows little. RPBE has no dispersion, so it binds large fragments too weakly, to the slab and to each other. A star marks what is adsorbed. Energies are electronic, with no zero-point energy unless they say so. PET-MAD ran with D3 dispersion. The slab is Ir150, with its lowest 100 atoms held, in a cell of 1.61 nm² by 30 Å, with a dipole correction. Its k-mesh is 2×2 shifted for structures and 3×3 shifted for energies, which are extrapolated from a Gaussian smearing of 0.2 eV. Each energy had a search for lower electronic states. rev-vdW-DF2's also tested for a magnet, and the other methods have spin only where it found one. In a bond or a structure the slab's atoms are marked (s) and the layer's (l), and z is from the slab's highest atom under the layer alone. Atoms count as bonded within 1.22 times the sum of their covalent radii plus 0.1 Å, and hollows of different stacking aren't told apart. Wavenumbers are with the slab held still, so by the reduced mass the stretch of a bond to one of its atoms is too low, by up to about half where that atom is much the lighter. The layer is held still too, so the stretch of a heavy atom's bond to one of its light atoms can be several times too low. The layer's copies are spectators, and whatever the equation names is added to them. Every structure has that same count, which stay whole on the slab but are arranged anew, and its energy is taken against the layer alone, as its own search arranged it, which needn't be the lowest way. What is added can squeeze the spectators into the rest of a small cell, which can cost more than on a wide face at this coverage. Only a metal atom that is added, bare or in a complex, may bond to spectators, and not if one of its ligands is their like. Any other bond to one counts as another species, and so as another step. Whether such a layer would form, or last at a process's temperature, isn't tested here. Each reactant and product is at its lowest found, in a cell of its own with the whole layer.", "the_layer_alone_in_rev-vdW-DF2": {"copies_by_their_bonds": {"C to 1 Ir (×2); O to 1 Ir (×2)": 3}}, "search": "The learned potential PET-MAD began 18 scans and 40 guesses with the bonds half made, tried tops in 112 further arrangements of the spectators, and refined the lowest. DFT tried 3 of its lowest paths, and a lower one may exist. Moves between sites, of the spectators too, are taken to be faster than the step.", "known_errors": ["Against 15 barriers of small molecules on Ru, Rh, Ir and NiAl, derived from measurements (three are those of functionals that match molecular beams, one of them RPBE), the mean absolute error was 0.41 eV (46% of the mean size) in rev-vdW-DF2, 0.50 (55%) in r²SCAN+rVV10, 0.35 (39%) in optB88-vdW and 0.16 (18%) in RPBE. On average rev-vdW-DF2 put the 7 from the gas 0.56 eV (77%) too low, the 5 splittings on the surface 0.29 eV (31%) too low and the 3 recombinations 0.28 eV (22%) too high. In rev-vdW-DF2, 29 differences between them of over 0.2 eV (0.87 on average) were 58% off, and 86% had the right sign. So rev-vdW-DF2 missed our pass mark (0.2 eV and 25%, with differences under 50% off and 85% right in sign). RPBE met it. Trends between faces are barely tested. No measured case had a halogen, a precursor or a large ligand, or was on Mo or a silicide.", "That check is of clean faces. Among spectators only two values were checked, water's binding among O on Ru and CO's barrier to burning among O on Rh (with 0.44 of a layer, against the measured 0.5), and the mean absolute error was 0.18 eV (20% of the mean size) in rev-vdW-DF2, 0.33 (37%) in r²SCAN+rVV10, 0.18 (21%) in optB88-vdW and 0.27 (30%) in RPBE. These are too few for a pass.", "A lower arrangement may exist. A fragment that is no step's reactant has seldom had such a start.", "Of 161 random states and tops on covered faces, a search twice as long from another seed found one lower by over 0.1 eV for 29 (18%), by 1.12 eV at most, and only a higher one for 25. It found one for 1 of the 2 that had none.", "In 14 random cases with no spin in the narrower cells, VASP's r²SCAN+rVV10 gave the saddles' heights over their two ends within 0.008 eV of this program's on average (1.0% of their mean size), and 0.04 eV at worst."], "outcome": "The top is a saddle that was converged on DFT's forces, with a negative curvature along its mode. DFT relaxations from its two sides gave the structures before and after it. Those could stop at 0.05 eV/Å, so either may be a shelf and no true minimum.", "top_above_the_reactants_eV": {"covered": {"rev-vdW-DF2": 0.76, "r²SCAN+rVV10": 0.71, "optB88-vdW": 0.87}, "clean": {"rev-vdW-DF2": 0.8, "r²SCAN+rVV10": 0.77, "optB88-vdW": 0.83, "RPBE": 0.98}}, "top_above_the_free_molecule_eV": {"covered": {"rev-vdW-DF2": -0.48, "r²SCAN+rVV10": -0.88, "optB88-vdW": -0.49, "RPBE": 1.55, "range": "2.43 eV, 286% of their mean size (0.40 eV without RPBE)", "signs": "differ, but only by RPBE's"}, "clean": {"rev-vdW-DF2": -0.37, "r²SCAN+rVV10": -0.64, "optB88-vdW": -0.3, "RPBE": 0.83}}, "top_above_the_products_eV": {"covered": {"rev-vdW-DF2": 0.6, "r²SCAN+rVV10": 0.69, "optB88-vdW": 0.61, "RPBE": 0.46, "range": "0.23 eV, 39% of their mean size (0.09 eV without RPBE)"}}, "reaction_energy_eV": {"covered": {"rev-vdW-DF2": 0.15, "r²SCAN+rVV10": 0.02, "optB88-vdW": 0.27, "signs": "too near zero to tell"}}, "rise_of_the_top_from_the_clean_face_eV": {"rev-vdW-DF2": -0.11, "r²SCAN+rVV10": -0.24, "optB88-vdW": -0.19, "RPBE": 0.72, "range": "0.96 eV, 305% of their mean size (0.13 eV without RPBE)", "signs": "differ, but only by RPBE's"}, "rates": {"about": "By transition-state theory, at kT/h over the highest in free energy of the top and the two sides, with no tunnelling, diffusion or count of equivalent paths. Where two fragments meet, a constant is per site, and is to be multiplied by both coverages. The adsorbate's atoms vibrate harmonically on a rigid slab, with imaginary modes and those under 50 cm⁻¹ raised to that, which understates the entropy of what is loosely bound. They leave out the layer's own vibrations and the entropy of its arrangements.", "°C": [200, 300, 400], "forward": {"rev-vdW-DF2_zero_point_change_to_the_top_eV": -0.11, "rev-vdW-DF2_prefactor_over_the_top_at_300_°C_per_s": "7.8e+11", "log10_rate_constant_per_s": {"rev-vdW-DF2": [5.0, 6.2, 7.1], "r²SCAN+rVV10": [5.5, 6.6, 7.4], "optB88-vdW": [3.7, 5.2, 6.2], "RPBE": [2.2, 3.9, 5.1], "range": [3.3, 2.7, 2.3], "range_without_RPBE": [1.8, 1.4, 1.2]}}, "backward": {"rev-vdW-DF2_zero_point_change_to_the_top_eV": -0.01, "rev-vdW-DF2_prefactor_over_the_top_at_300_°C_per_s": "8.5e+12", "log10_rate_constant_per_s": {"rev-vdW-DF2": [6.5, 7.7, 8.5], "r²SCAN+rVV10": [5.6, 6.9, 7.8], "optB88-vdW": [6.5, 7.6, 8.4], "RPBE": [8.1, 9.0, 9.6], "range": [2.5, 2.1, 1.8], "range_without_RPBE": [0.9, 0.8, 0.7]}}, "from_the_gas": {"about": "Of an ideal gas that is trapped at every collision, and then either leaves or takes this step, on 15 sites a nm². It assumes a free way to where the path begins, which may be a ready hole in the layer, so the real chance may be orders of magnitude lower.", "collisions_per_site_and_s_at_10_Pa": [6500.0, 5900.0, 5400.0], "log10_chance_per_collision_if_the_way_in_is_free": {"rev-vdW-DF2": [0.0, -0.3, -0.6], "r²SCAN+rVV10": [0.0, 0.0, 0.0], "optB88-vdW": [0.0, -0.2, -0.6], "RPBE": [-20.6, -17.7, -15.7], "range": [20.6, 17.7, 15.7], "range_without_RPBE": [0.0, 0.3, 0.6]}}}, "in_rev-vdW-DF2": {"apart": {"CH3CH2I*": "I to 1 Ir", "CH3CHI*": "C to 1 Ir; I to 1 Ir", "H*": "H to 1 Ir"}, "along_the_path": {"before": {"eV_against_the_top_on_the_structures_mesh": -0.8, "parting_C5–H7_Å": 1.1, "bonded": "I to 1 Ir"}, "top": {"eV_against_the_top_on_the_structures_mesh": 0.0, "parting_C5–H7_Å": 1.33, "bonded": "C to 1 Ir; H to 1 Ir; I to 1 Ir"}, "after": {"eV_against_the_top_on_the_structures_mesh": -0.74, "parting_C5–H7_Å": 2.37, "bonded": "C to 1 Ir; H to 3 Ir; I to 1 Ir"}}, "at_the_top": {"bonds_to_the_slab_Å": {"C5–Ir(s)": [2.35], "H7–Ir(s)": [1.68], "I8–Ir(s)": [2.62]}, "own_bonds_Å": {"C1–H2": 1.1, "C1–H3": 1.1, "C1–H4": 1.09, "C1–C5": 1.51, "C5–H6": 1.1, "C5–H7": 1.33, "C5–I8": 2.24}, "bader_charge_e": 0.42, "bader_charges_e": {"C1": 0.04, "H2": 0.03, "H3": 0.04, "H4": 0.04, "C5": -0.25, "H6": 0.09, "H7": 0.06, "I8": 0.37}, "work_function_eV": {"the_layer_alone": 6.14, "with_it": 5.6}, "wavenumbers_cm-1": "375i 40 80 126 129 157 259 280 392 506 808 925 1009 1049 1111 1206 1356 1408 1418 1848 2947 2949 3022 3044", "to_the_nearest_spectators_Å": ["H4–F(l) 2.39", "I8–O(l) 3.17", "I8–O(l) 3.29"], "structure_Å": "C1 0.00 0.00 2.99; H2 0.18 0.04 4.08; H3 -1.08 0.08 2.82; H4 0.46 0.88 2.52; C5 0.52 -1.28 2.39; H6 0.30 -2.17 3.01; H7 -0.32 -1.80 1.51; I8 2.75 -1.34 2.54; Ir(s) 0.37 -1.33 0.05; Ir(s) 3.08 -1.33 -0.06; F(l) 0.45 3.24 2.90; O(l) 4.81 -3.69 2.01; O(l) 5.93 -0.82 1.85"}}, "notes": ["Some of the clean face's values are from a cell of another width.", "In RPBE the reactant lies above the free molecule at this structure, so barriers and rates from that state mean little there."], "doubts": ["The barrier to getting through the layer from the gas has no estimate here, and may be what limits this step."], "run_times": ["a search for a fragment's layers with the learned potential PET-MAD (234 atoms): 5,997 s on 16 vCPUs (AMD EPYC).", "anneals by molecular dynamics, and relaxations with a learned potential, and not DFT (192 atoms): 169 s on one shared H100.", "relaxations with a learned potential, and not DFT (192 atoms): 3 s on one shared H100.", "rev-vdW-DF2 relaxation of a slab in our DFT code, 4 runs (192 atoms): 476 to 725 s each on 16 vCPUs (AMD EPYC).", "a run of our DFT code that needed more memory, 3 runs (192 to 200 atoms): 425 to 1,007 s each on 16 vCPUs (AMD EPYC, Intel Xeon).", "a run of our DFT code that needed more memory (192 atoms): 1,212 s on 32 vCPUs (AMD EPYC).", "rev-vdW-DF2 single point on a slab in our DFT code, with a search for lower electronic states (192 atoms): 1,584 s on 60 vCPUs (Intel Xeon).", "a search for a fragment's poses with the learned potential PET-MAD (158 atoms): 838 s on 16 vCPUs (AMD EPYC).", "a search for a step's saddles with the learned potential PET-MAD, 2 runs (158 to 200 atoms): 1,696 to 3,153 s each on 16 vCPUs (AMD EPYC, Intel Xeon).", "a search for a fragment's poses among spectators with the learned potential PET-MAD (200 atoms): 1,347 s on 16 vCPUs (AMD EPYC).", "rev-vdW-DF2 search for a saddle and its ends in our DFT code, with the learned potential PET-MAD choosing the steps (200 atoms): 4,828 s on 16 vCPUs (AMD EPYC).", "rev-vdW-DF2 single point on a slab in our DFT code, with a search for lower electronic states, 2 runs (192 to 200 atoms): 1,171 to 2,350 s each on 32 vCPUs (AMD EPYC, Intel Xeon).", "r²SCAN+rVV10 single point on a slab in our DFT code, with a search for lower electronic states, 2 runs (192 to 200 atoms): 1,039 to 2,470 s each on 16 vCPUs (AMD EPYC, Intel Xeon).", "optB88-vdW single point on a slab in our DFT code, with a search for lower electronic states, 2 runs (192 to 200 atoms): 254 to 357 s each on 16 vCPUs (AMD EPYC).", "RPBE single point on a slab in our DFT code, with a search for lower electronic states, 2 runs (192 to 200 atoms): 304 to 638 s each on 16 vCPUs (AMD EPYC, Intel Xeon).", "rev-vdW-DF2 single point on a slab in our DFT code, with a search for lower electronic states (192 atoms): 203 s on 16 vCPUs (AMD EPYC).", "rev-vdW-DF2 force constants of an adsorbate by finite differences in our DFT code, 2 runs (200 atoms): 2,055 to 2,170 s each on 16 vCPUs (Intel Xeon)."]}